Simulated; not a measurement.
{"formula": "Co3B", "space_group": "I-4", "property": "band gap", "method": {"name": "HSE06, without phonons or spin–orbit coupling", "program": "dft", "known_error": "In our tests HSE06 closed several narrow gaps, of up to 0.3 eV, and an optical one of 0.75 eV. A zero can also be false where the real crystal has a lower symmetry."}, "notes": ["The remaining notes are on the crystal's structure and ground state.", "r²SCAN puts the magnetic metals Cr, Fe and Co too low in energy beside many of their compounds, so one that has been made can seem unstable, most of all where that element is among its competing phases.", "r²SCAN can give a metal moments that are too large, or that the real one lacks, and can choose the wrong order."], "structure": {"cell": {"a": 8.423, "c": 4.139}, "sites": [["Co", "8g", 0.0275, 0.1401, 0.2343], ["Co", "8g", 0.0835, 0.6088, 0.006], ["Co", "8g", 0.1743, 0.7183, 0.5054], ["B", "8g", 0.0405, 0.2059, 0.7374]], "relaxed_in": "r²SCAN", "starting_structure": "a guess, made by putting other elements into another crystal's structure, and relaxing or resizing it with learned potentials"}, "values": {"band_gap_eV": 0.0}, "measured": ["Measured on Co3B (Pnma): band gap 0 eV (a metal, no gap)."], "ground_state": {"method": "r²SCAN", "program": "dft", "energy_above_hull_meV_per_atom": 38, "band_gap_eV": 0.0, "magnetic_order": "ferromagnetic"}, "notes_on_the_results": {"notes": ["Neither spin has a gap at the Fermi level in HSE06."]}, "run_times": {"this_property": ["HSE06 single point with band energies (16 atoms, 192 k-points, bands at 7 k-points, spin-polarised): 4.4 min on 16 vCPUs (AMD EPYC).", "HSE06 single point (16 atoms, 192 k-points, spin-polarised): 2.8 min on 16 vCPUs (AMD EPYC).", "Together these used 1.9 vCPU-hours."]}}